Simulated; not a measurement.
{"formula": "C", "space_group": "P6_3/mmc", "property": "Seebeck coefficient against doping and temperature", "of": {"carriers": "electrons"}, "method": {"name": "Boltzmann equation at a constant relaxation time, on r²SCAN's bands with spin–orbit coupling and without rVV10", "program": "The DFT code and BoltzTraP2 26.3.1", "known_error": "In our tests on six undoped semimetals at 300 K, it had the wrong sign in four, and missed the measured coefficients by 9 to 177 μV/K. In our tests on 18 doped crystals with gaps under 1 eV in r²SCAN, it missed 76 measured coefficients by 24 μV/K in the median, and nine in ten by under 100."}, "notes": ["BoltzTraP2 interpolated the bands from 174 k-points that symmetry leaves distinct, and misses further points near the edges by about 21 meV.", "Each mass is that of one parabolic band with as many electrons and the same conductivity or Seebeck coefficient. Those are of the electrons alone, and count the undoped crystal's own among them.", "While one sign of carrier conducts, the coefficient depends on how the relaxation time changes with energy, and not on its length. The second set of values has scattering in proportion to the density of states, which in doped crystals missed measurements by more, nearly always falling short, and sometimes had the wrong sign. Among undoped semimetals it had the measured sign in CoSi, NbP, NbAs and TaAs, but on r²SCAN's bands not in Fe₂VAl.", "Doping only moves the Fermi level in the static crystal's bands, which is crude at 10²¹ per cm³. Phonon drag and polarons are left out, and whether the crystal can be so doped or so heated isn't calculated."], "caution": "Some of these results are doubtful; see the notes after them.", "values": {"seebeck_coefficient_microvolt_per_K": null}, "structure": {"cell": {"a": 2.455, "c": 6.679}, "sites": [["C", "2b", 0, 0, 0.25], ["C", "2c", "1/3", "2/3", 0.25]], "relaxed_in": "r²SCAN+rVV10", "starting_structure": "a measured one from the Crystallography Open Database"}, "ground_state": {"method": "r²SCAN+rVV10", "program": "dft", "energy_above_hull_meV_per_atom": 0, "magnetic_order": "none"}, "notes_on_the_results": {"notes": ["The interpolation misses further points near the edges by about 21 meV, which is more than our check allows. So the figures are only a guide, and aren't counted as this crystal's values.", "The undoped crystal's own electrons and holes change the coefficient by 10 μV/K or more up to 10¹⁹ per cm³ at 300 K, up to 10²⁰ at 600 K and up to 10²⁰ at 900 K, and the second set's often at heavier doping and lower temperature too. Those values hang on the overlap, and on giving electrons and holes the same relaxation time. r²SCAN can close a real gap.", "The bands have an overlap of 0.04 eV, against a gap or overlap of under 0.05 eV without spin–orbit coupling. A narrow gap or an overlap can change much with the method, and these results with it.", "Within 0.3 eV of their bottom, the conduction bands have minima at K (2 valleys). Valleys with a barrier of under 15 meV between them count as one.", "If the real crystal has a gap, even HSE06 may leave it too narrow or closed, since the structure was relaxed without one, which can move the bonds that set it.", "The undoped values hang on the overlap, and the coefficient above all on the assumption that electrons and holes have the same relaxation time.", "A null Seebeck coefficient at one doping is where the Fermi level would lie over 0.5 eV beyond the overlap, which wasn't calculated.", "The values without an axis are for grains of all orientations side by side. It can conduct under 5% as well along c as it does at best, so the coefficient there is of little use, and a few carriers of the other sign can set it.", "The highest power factor is sought among the dopings of 10¹⁷ to 10²¹ per cm³ that give the coefficient the carriers' own sign, and leave the Fermi level within 0.5 eV of the overlap. At 300, 600 and 900 K its coefficient is under 100 μV/K in size, so the carriers' own conduction of heat would leave a poor thermoelectric.", "The remaining notes are on the crystal's structure and ground state.", "The ground state's bands, in r²SCAN+rVV10, touch or overlap only slightly, and that functional can close a real gap."]}, "run_times": {"this_property": ["r²SCAN single point, 2 runs (4 atoms): 1 s (324 k-points) and 3 s (7,290 k-points) on 4 vCPUs (Intel Xeon).", "r²SCAN single point with band energies, 4 runs (4 atoms, 1,536 k-points): from 2 s (bands at 20 k-points) to 6 s (bands at 1,314 k-points) on 4 vCPUs (Intel Xeon), summing to 13 s.", "r²SCAN+SOC single point with band energies, 4 runs (4 atoms, 1,734 k-points): from 7 s (bands at 30 k-points) to 10 s (bands at 108 k-points) on 4 vCPUs (Intel Xeon), summing to 33 s.", "BoltzTraP2, band interpolation and Boltzmann transport (4 atoms, 4 bands, 174 irreducible k-points): 61 s on 4 vCPUs (AMD EPYC).", "BoltzTraP2, band interpolation and search for valleys (4 atoms, 4 bands, 174 irreducible k-points): 56 s on 4 vCPUs (AMD EPYC).", "Together these used 11 vCPU-minutes."]}}